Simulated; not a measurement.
{"formula": "C5H4BrNO", "space_group": "Pna2_1", "property": "relaxed structure and formation energy", "method": {"name": "r²SCAN+rVV10", "program": "dft", "known_error": "On molecular and organic crystals with hydrogen in our tests, none with a Hubbard U, it put 14 formation energies 0.1 eV per atom below their measured enthalpies, and made volumes 5% too small, on average. Its competing phases and elements may have used any of our builds. Put on one zero, their energies agreed within 0.13 meV per atom in nine of ten, but about one magnetic run in fifty ended in another state."}, "notes": ["The hull is built from a list of measured and predicted phases of these elements, in the same method. Most of those were relaxed by a learned potential and then loosely by DFT, which in a few left the potential's cell as it was.", "The formation energy leaves out zero-point energy, which matters with so much hydrogen.", "The cohesive energy is relative to free atoms, and not to free molecules.", "An organic compound can lie far above the hull and still keep, since its bonds change only over high barriers.", "The groups are judged by their atoms' distances, and leave out bonds to metals.", "A label such as C1 counts that element's sites, in the structure's order.", "The formation energy is relative to graphite, H₂ molecules, O₂ molecules, N₂ molecules and solid Br₂.", "Our list of phases has no other structure of this formula, so none was compared.", "In a crystal of molecules, the gap in r²SCAN+rVV10 was typically 35 to 45% narrower than by G₀W₀ in our tests."], "values": {"formation_energy_eV_per_atom": -0.153, "energy_above_hull_meV_per_atom": 320, "cohesive_energy_eV_per_atom": 4.9, "band_gap_eV": 3.61, "gap_is_direct": false, "least_direct_gap_eV": 3.62, "density_g_per_cm3": 2.08, "volume_Å3_per_atom": 11.56, "magnetic_order": "none", "covalent_groups_of_non_metals_per_formula_unit": {"C5H4BrNO": 1}, "dimensions_of_bonding": 0, "is_polar": true, "nearest_neighbours_Å": {"H–O": 1.02, "C–H": 1.08, "C–N": 1.31, "C–O": 1.33, "C–Br": 1.9}, "neighbours": {"C1": "1 H at 1.08 Å, 1 N at 1.34 Å and 1 C at 1.38 Å (N–C–C 122°)", "C2": "1 N at 1.31 Å, 1 C at 1.40 Å (N–C–C 124°) and 1 Br at 1.90 Å", "C3 and C5": "1 H at 1.08 Å and 2 C at 1.38 to 1.40 Å (C–C–C 119 to 120°)", "C4": "1 O at 1.33 Å and 2 C at 1.40 Å", "H1, H3 and H4": "1 C at 1.08 Å", "H2": "1 O at 1.02 Å, facing 1 N at 1.62 Å (O–H···N 166°)", "O": "1 H at 1.02 Å and 1 C at 1.33 Å", "N": "2 C at 1.31 and 1.34 Å (119° apart)", "Br": "1 C at 1.90 Å"}, "lowest_mixture_of_other_formulas": [{"formula": "NH4Br", "space_group": "P-43m", "share_of_atoms": 0.5, "formation_energy_eV_per_atom": -0.6, "structure_is_from": "the Materials Project"}, {"formula": "C", "share_of_atoms": 0.375}, {"formula": "CO2", "space_group": "Pa-3", "share_of_atoms": 0.125, "formation_energy_eV_per_atom": -1.384, "structure_is_from": "the Materials Project"}], "energy_above_that_mixture_meV_per_atom": 320}, "structure": {"cell": {"a": 11.43, "b": 12.667, "c": 3.832}, "sites": [["C", "4a", 0.0586, 0.1108, 0], ["C", "4a", 0.1104, 0.2669, 0.259], ["C", "4a", 0.1745, 0.0858, 0.9348], ["C", "4a", 0.2305, 0.2499, 0.2077], ["C", "4a", 0.2391, 0.656, 0.5385], ["H", "4a", -0.0132, 0.0599, 0.923], ["H", "4a", 0.1093, 0.8004, 0.7591], ["H", "4a", 0.1475, 0.6392, 0.4898], ["H", "4a", 0.1975, 0.0122, 0.8078], ["O", "4a", 0.193, 0.8207, 0.8212], ["N", "4a", 0.0283, 0.2007, 0.1607], ["Br", "4a", 0.0613, 0.3943, 0.4776]], "relaxed_in": "r²SCAN+rVV10", "before_relaxation": {"source": "a measured one from the Crystallography Open Database", "space_group": "Pna2_1", "cell": {"a": 11.556, "b": 12.728, "c": 3.887}, "sites": [["C", "4a", 0.0606, 0.1111, 0], ["C", "4a", 0.1108, 0.2667, 0.2538], ["C", "4a", 0.1751, 0.0863, 0.9407], ["C", "4a", 0.2304, 0.2494, 0.2013], ["C", "4a", 0.2404, 0.6565, 0.5375], ["H", "4a", 0.0023, 0.0633, 0.9273], ["H", "4a", 0.142, 0.8, 0.812], ["H", "4a", 0.1614, 0.6411, 0.4918], ["H", "4a", 0.1954, 0.0217, 0.8344], ["O", "4a", 0.1953, 0.822, 0.8127], ["N", "4a", 0.0289, 0.2007, 0.1572], ["Br", "4a", 0.062, 0.3932, 0.4667]]}}, "measured": ["The calculation began from the structure of COD 4508710 (doi:10.1021/cg060117k)."], "notes_on_the_results": {"notes": ["DFT reaches this structure both by itself and after a learned potential has taken the relaxation's first steps. No distortion of lower symmetry was looked for, except any that an order of spins or orbitals brings, so the crystal may be unstable against one.", "The strongest bonds, judged by their lengths, form separate C₅H₄ONBr groups, and the shortest contact between those is H–N at 1.62 Å. Between atoms other than H it is O–N at 2.62 Å.", "No moments survive from a start with parallel spins.", "The band gap is indirect, from a point near k = (0.33, 0.44, 0.33) to the zone-boundary point k = (0, 0, 0.5). The least direct gap lies at the zone-boundary point k = (0, 0, 0.5). Here k is in the reciprocal axes of the conventional cell."]}, "run_times": {"relaxation_and_ground_state": ["The learned potential PET-MAD, first guess at the structure, which DFT may not use (48 atoms): 25 s on 4 vCPUs (AMD EPYC).", "r²SCAN+rVV10 single point, 2 runs (48 atoms, 20 k-points, spin-polarised): 23 to 34 s each on 16 vCPUs (Intel Xeon).", "r²SCAN+rVV10 relaxation, 4 runs (48 atoms): from 11 s (84 k-points, 2 steps) to 39 s (20 k-points, 11 steps) on 16 vCPUs, summing to 84 s.", "r²SCAN+rVV10 single point with band energies, 3 runs (48 atoms, 20 k-points): from 12 s (bands at 6 k-points) to 34 s (bands at 34 k-points) on 16 vCPUs, summing to 70 s.", "Together these used 58 vCPU-minutes."]}}